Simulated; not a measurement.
{"formula": "Ba4GaGe3", "space_group": "Pmm2", "property": "phonon-limited electrical resistivity", "method": {"name": "An attempt at harmonic phonons and their coupling to the electrons by linear response in r²SCAN, without spin–orbit coupling, and then at the Boltzmann equation, whose result our own script scales to the converged plasma energy", "program": "dft", "known_error": "In our tests it gave 0.35 to 1.6 times the measured resistivities of 37 compounds, and typically 0.85 times."}, "caution": "Some of these results are doubtful; see the notes after them.", "values": {"resistivity_300K_microohm_cm": null}, "structure": {"cell": {"a": 4.342, "b": 5.049, "c": 12.304}, "sites": [["Ba", "1a", 0, 0, 0], ["Ba", "1b", 0, 0.5, 0.4893], ["Ba", "1c", 0.5, 0, 0.2679], ["Ba", "1d", 0.5, 0.5, 0.7711], ["Ga", "1a", 0, 0, 0.6917], ["Ge", "1b", 0, 0.5, 0.1958], ["Ge", "1c", 0.5, 0, 0.5674], ["Ge", "1d", 0.5, 0.5, 0.071]], "relaxed_in": "r²SCAN", "starting_structure": "a calculated one from the Alexandria database"}, "ground_state": {"method": "r²SCAN", "program": "dft", "energy_above_hull_meV_per_atom": 21, "magnetic_order": "ferromagnetic", "kind_of_order_is_decided_in_this_method": false}, "notes_on_the_results": {"notes": ["No value is given. The ground state has moments, which a run in PBEsol didn't keep, and this calculation is of the crystal without them.", "Its Fermi surface has features that are too fine for the mesh. There were 2 runs, in which the phonons' mesh, the k-points and the Fermi surface's mesh stood for supercells of the following widths. At 12, 37 and 99 Å, the Fermi surface wasn't well resolved, and λ was 0.99. At 12, 37 and 148 Å, the same happened. No larger mesh was tried, by our limits on a calculation's memory and time. The run's numbers follow all the same. They may be far off.", "The DFT code relaxed the crystal again in r²SCAN, where its volume is 0.2% larger. Linear response gave its harmonic phonons and their coupling to the electrons, on a mesh that stands for a supercell 12 Å wide. The electrons' smearing of 0.4 eV, with which the phonons were calculated, can hide a weak charge-density wave. For the sums over the Fermi surface, the phonons and their coupling were interpolated onto a much denser mesh.", "By the Boltzmann equation, phonons give a perfect crystal 114 μΩ cm at 300 K, as the inverse of its mean conductivity. It is 57.4 along a, 115 along b and 4794 along c.", "Carriers, in r²SCAN: a plasma energy of 1.89 eV, 0.57 states per eV per atom at the Fermi level, and a root mean square speed of 0.29 × 10⁶ m/s. The plasma energy is a root mean square over directions. It is 2.63 along a, 1.93 along b and 0.346 along c. The density of states is averaged over much less than 0.1 eV, and a mean over that range differs from it.", "Scattering: λ = 0.99, and λ_tr = 0.63 with each collision counted by how much it turns the current. Half of λ_tr comes from phonons under 7.2 meV. The lifetime, by Drude's formula, is 12.0 fs.", "In μΩ cm, the resistivity is 1207 λ_tr over the square of the plasma energy in eV, times 0.99 for how fully 300 K excites the phonons, and times 0.54 for the rest: the current favours the states that scatter least, and the bands change within kT of the Fermi level. With only the temperature and the phonons' excitation changed, as in Ziman's formula, it rises by 0.341% per K at 300 K, and falls to 25.1 μΩ cm at 77 K, where that formula errs high. Half of the resistivity at 77 K comes from phonons under 6.9 meV.", "The mean free path, weighted by the current, is 6.93 nm. A square wire 8 nm wide along a, the best of three directions at right angles, would have 76.1 μΩ cm, if its walls scatter every electron diffusely. Wires in other directions may differ: in our two tests on cubic metals, they gave up to 7% more in NiAl, and about twice as much in ReO₃.", "By Drude's formula, the resistivity is scaled from the plasma energy on the Fermi surface's mesh to the converged one. The mean free path isn't scaled, and its change with the mesh isn't given. With an eighth of the points on the mesh for the Fermi surface, the resistivity comes out within 1%, and the wire's differs by under 1%. The density of states on the mesh for the Fermi surface is 11% above the converged one, so λ is probably about as much too high. The figure that is given for the states at the Fermi level is the converged one, and not the mesh's. These numbers are from the run at 12, 37 and 148 Å. The phonons were calculated directly at none of the wavevectors that would double the primitive cell, so an instability there could be missed.", "The Fermi level lies on a narrow peak, where the density of states is 32% above its mean over about 0.2 eV either way. The smeared phonons don't feel that peak, and scattering would wash it out, so λ may be too high.", "The remaining notes are on the crystal's structure and ground state.", "The magnetic order is undecided, since no order with opposed spins was tried. DFT often gives a metal weak moments that the real one lacks, so this one's may not be real."]}, "run_times": {"this_property": ["r²SCAN single point, 2 runs (8 atoms): 14 s (40 k-points) and 43 s (336 k-points) on 4 vCPUs (Intel Xeon).", "r²SCAN relaxation (8 atoms, 168 k-points, 5 steps): 20 s on 16 vCPUs (Intel Xeon).", "r²SCAN DFPT electron–phonon coupling with its ground state, Boltzmann resistivity and Eliashberg equations, 2 runs (8 atoms, 243 k-points, 9-point q-mesh): 21 min (4,608-point fine k- and q-mesh) and 29 min (15,552-point fine k- and q-mesh) on 60 vCPUs (Intel Xeon).", "Together these used 50 vCPU-hours."]}}